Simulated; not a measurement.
{"formula": "Hf3TiO8", "space_group": "I-42m", "property": "infrared spectrum", "method": {"name": "r²SCAN, from the harmonic vibrations at Γ and the Born charges", "program": "dft", "known_error": "In our tests of r²SCAN on 200 measured infrared and Raman lines of 41 crystals, half of the frequencies were within 1.6% and nine in ten within 7%, soft ones worst, but no intensity was compared with a measurement."}, "notes": ["By symmetry, the optical modes are 4A1 + 3B1, seen in Raman spectra alone; 6B2 + 9E, seen in both Raman and infrared spectra; and 2A2, seen in neither.", "The lines are at their harmonic, transverse frequencies. Stability away from Γ wasn't calculated. Intensities are areas, averaged over directions and for a mole of the formula as it's written. A relative one has the largest as 100, and is null where symmetry forbids the line. Brackets give the direction of the field that is absorbed. Only the main shares of the kinetic energy are given. A line with no motion named may still stretch bonds.", "The values leave out spin–orbit coupling.", "The remaining notes are on the crystal's structure and ground state.", "In a wide-gap oxide of Ti, V, Nb, Ta, Mo or W, the gap in r²SCAN is typically 0 to 15% below the measured edge of absorption, by our tests."], "caution": "Some of these results are doubtful; see the notes after them.", "values": {"infrared_active_lines": 15, "strongest_line_cm-1": 538, "its_intensity_km_per_mol": 5395, "total_intensity_km_per_mol": 14004, "highest_polar_longitudinal_frequency_cm-1": 792, "lines": [{"frequency_cm-1": 64, "symmetry": "B1", "relative_intensity": null, "raman_active": true, "kinetic_energy": "Hf 86%"}, {"frequency_cm-1": 81, "symmetry": "E (⊥ c)", "relative_intensity": 20, "raman_active": true, "kinetic_energy": "O 54%, Hf 46%"}, {"frequency_cm-1": 141, "symmetry": "E (⊥ c)", "relative_intensity": 21, "raman_active": true, "kinetic_energy": "Hf 50%, O 38%"}, {"frequency_cm-1": 145, "symmetry": "B2 (∥ c)", "relative_intensity": 0, "raman_active": true, "kinetic_energy": "Ti 41%, O 31%, Hf 27%"}, {"frequency_cm-1": 157, "symmetry": "A2", "relative_intensity": null, "raman_active": false, "kinetic_energy": "O 100%"}, {"frequency_cm-1": 183, "symmetry": "E (⊥ c)", "relative_intensity": 0, "raman_active": true, "kinetic_energy": "Hf 92%"}, {"frequency_cm-1": 203, "symmetry": "B2 (∥ c)", "relative_intensity": 3, "raman_active": true, "kinetic_energy": "Hf 62%, O 36%"}, {"frequency_cm-1": 240, "symmetry": "E (⊥ c)", "relative_intensity": 11, "raman_active": true, "kinetic_energy": "Ti 44%, O 34%, Hf 23%"}, {"frequency_cm-1": 253, "symmetry": "B2 (∥ c)", "relative_intensity": 21, "raman_active": true, "kinetic_energy": "O 58%, Hf 31%"}, {"frequency_cm-1": 293, "symmetry": "A1", "relative_intensity": null, "raman_active": true, "kinetic_energy": "O 100%"}, {"frequency_cm-1": 313, "symmetry": "B1", "relative_intensity": null, "raman_active": true, "kinetic_energy": "O 87%"}, {"frequency_cm-1": 318, "symmetry": "A1", "relative_intensity": null, "raman_active": true, "kinetic_energy": "O 100%"}, {"frequency_cm-1": 392, "symmetry": "E (⊥ c)", "relative_intensity": 29, "raman_active": true, "kinetic_energy": "O 96%"}, {"frequency_cm-1": 429, "symmetry": "E (⊥ c)", "relative_intensity": 3, "raman_active": true, "kinetic_energy": "O 89%"}, {"frequency_cm-1": 467, "symmetry": "B2 (∥ c)", "relative_intensity": 36, "raman_active": true, "kinetic_energy": "O 74%, Ti 25%"}, {"frequency_cm-1": 500, "symmetry": "E (⊥ c)", "relative_intensity": 5, "raman_active": true, "kinetic_energy": "O 96%"}, {"frequency_cm-1": 538, "symmetry": "E (⊥ c)", "relative_intensity": 100, "raman_active": true, "kinetic_energy": "O 78%, Ti 19%"}, {"frequency_cm-1": 545, "symmetry": "B2 (∥ c)", "relative_intensity": 3, "raman_active": true, "kinetic_energy": "O 99%"}, {"frequency_cm-1": 624, "symmetry": "B1", "relative_intensity": null, "raman_active": true, "kinetic_energy": "O 99%"}, {"frequency_cm-1": 661, "symmetry": "A1", "relative_intensity": null, "raman_active": true, "kinetic_energy": "O 100%"}, {"frequency_cm-1": 689, "symmetry": "B2 (∥ c)", "relative_intensity": 3, "raman_active": true, "kinetic_energy": "O 85%", "motion": "stretches Ti–O"}, {"frequency_cm-1": 704, "symmetry": "E (⊥ c)", "relative_intensity": 4, "raman_active": true, "kinetic_energy": "O 90%", "motion": "stretches Ti–O"}, {"frequency_cm-1": 727, "symmetry": "A2", "relative_intensity": null, "raman_active": false, "kinetic_energy": "O 100%"}, {"frequency_cm-1": 755, "symmetry": "A1", "relative_intensity": null, "raman_active": true, "kinetic_energy": "O 100%", "motion": "stretches Ti–O"}]}, "structure": {"cell": {"a": 5.012, "c": 10.408}, "sites": [["Hf", "2a", 0, 0, 0], ["Hf", "4d", 0, 0.5, 0.25], ["Ti", "2b", 0, 0, 0.5], ["O", "8i", 0.208, 0.208, 0.1572], ["O", "8i", 0.2238, 0.2238, 0.4084]], "relaxed_in": "r²SCAN", "starting_structure": "an ordered model of a disordered alloy, made by putting other elements into a structure from the Materials Project or the Crystallography Open Database and relaxing it with the learned potential PET-OMat"}, "ground_state": {"method": "r²SCAN", "program": "dft", "energy_above_hull_meV_per_atom": 35, "magnetic_order": "none"}, "notes_on_the_results": {"notes": ["The Born charges, as means over directions and each element's atoms, are 5.39 for Hf, 4.85 for Ti and −2.63 for O.", "In this method a strain lowers the structure's energy, so it is mechanically unstable, and these values are for it undistorted."]}, "run_times": {"this_property": ["r²SCAN DFPT Γ-point phonons, permittivity and Born charges with their ground state (12 atoms, 75 k-points, 75-point k-mesh for the density and further k-points of its own for the field's response): 20 s on 16 vCPUs (AMD EPYC).", "r²SCAN DFPT Γ-point phonons with their ground state (12 atoms, 288 k-points): 49 s on 16 vCPUs (AMD EPYC).", "Together these used 18 vCPU-minutes."]}}